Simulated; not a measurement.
{"material": "amorphous Ga₀.₅Y₀.₅O₀.₉₁N₀.₃₉ on 4H-SiC", "family": "amorphous insulators on GaN and silicon carbide", "design": {"channel": "4H-SiC", "host": "Ga", "guest": "Y", "share": 0.5, "nitrogen": 0.3}, "what": "one periodic stack of amorphous Ga₀.₅Y₀.₅O₀.₉₁N₀.₃₉ and 4H-SiC(0001), with two interfaces", "formula": "Ga24Y24C120H24N22O51Si120", "method": "Quenched from the melt with the learned potential PET-MAD, and partly relaxed in r²SCAN with the channel's inner planes held. The barriers use this stack's line-up, HSE06 edges for the channel, and dielectric-dependent PBE0 edges for the vibrating glass. The channel is two mirrored halves, whose backs are capped with hydrogen and face each other across a gap.", "check_against_measurements": {"summary": "Barriers for holes were compared with 18 photoemission values from three groups, mostly of simple oxides on GaN. A change of insulator within one group's values was 0.63 eV off, against 1.03 eV for predicting no change, but among the metal oxides alone it was hardly better than predicting no change. Barriers for electrons failed the same check (1.6 eV off, no better than no change), and oxynitrides, the interface's own dipole and the other properties are unchecked.", "properties": {"barrier for holes": {"bar": "missed, with an error in a change of 0.63 eV, where 0.5 was allowed and predicting no change gives 1.03", "least_change_taken_as_resolved": "0.65 eV"}}, "failed": {"barrier for electrons": "an error in a change of 1.63 eV, against a bar of 0.50 and 1.60 for predicting no change"}}, "known_limit": "Against 12 measured cases on GaN and SiC, ten of this method's conduction edges were within about 0.8 eV, as often high as low. MgO's was about 3 eV too low, and that of an oxide of Al and Ti 1.5 eV too high. So a change in the barrier for electrons between insulators was no better than predicting none.", "caveats": ["By our own rule, a cell is partly crystallised if its cations' strongest Bragg peak is over half a perfect crystal's. Glassy ones have 0.15 to 0.4 of it, and some lie between.", "The hybrid's gaps of these glasses can miss those of real films by about 2 eV either way. Silica's is 9.9 eV against a measured 8.9 (Afanas'ev and Stesmans, 2000), and MgO's barriers on GaN are 2.3 eV for holes and 0.1 for electrons, against a measured 1.2 and 2.8 (Supardan and colleagues, 2019)."], "quench_ps": 13.8, "partly_crystallised": false, "strongest_bragg_peak_of_the_cations": 0.192, "barriers_ev": {"electrons": -0.729, "holes": 1.408}, "r2scan_gap_at_one_k_point_ev": 1.98, "largest_force_left_ev_angstrom": 0.078, "structure_from_learned_potential": {"lattice_angstrom": [[9.228, 5.328, 0.0], [-9.228, 5.328, 0.0], [0.0, 0.0, 46.802]], "sites_fractional": [["Si", 0.0024, 0.5029, 0.5877], ["Si", 0.1676, 0.8313, 0.5841], ["Si", 0.9985, 0.0021, 0.5858], ["Si", 0.1715, 0.334, 0.5868], ["Si", 0.3312, 0.6684, 0.5844], ["Si", 0.3296, 0.1591, 0.5853], ["Si", 0.501, 0.503, 0.5856], ["Si", 0.6674, 0.8346, 0.5858], ["Si", 0.5015, 0.9993, 0.586], ["Si", 0.6666, 0.337, 0.5869], ["Si", 0.8355, 0.6691, 0.5862], ["Si", 0.8373, 0.1693, 0.5862], ["C", 0.1641, 0.6642, 0.5714], ["C", 0.3352, 0.9975, 0.5716], ["C", 0.1667, 0.1662, 0.572], ["C", 0.3345, 0.5021, 0.572], ["C", 0.5007, 0.8336, 0.572], ["C", 0.4978, 0.3322, 0.573], ["C", 0.6687, 0.6686, 0.5723], ["C", 0.8328, 0.002, 0.5722], ["C", 0.6688, 0.1691, 0.5731], ["C", 0.8354, 0.5013, 0.573], ["C", 0.0012, 0.8359, 0.5723], ["C", 0.0029, 0.3362, 0.5736], ["Si", 0.1654, 0.6654, 0.5314], ["Si", 0.3338, 0.9997, 0.5316], ["Si", 0.1666, 0.1667, 0.5319], ["Si", 0.3334, 0.5001, 0.5319], ["Si", 0.5003, 0.8335, 0.5318], ["Si", 0.4996, 0.3331, 0.5323], ["Si", 0.667, 0.6669, 0.532], ["Si", 0.8331, 0.0005, 0.5319], ["Si", 0.6672, 0.1673, 0.5323], ["Si", 0.834, 0.5001, 0.5324], ["Si", 0.0, 0.8338, 0.5319], ["Si", 0.0003, 0.3341, 0.5325], ["C", 0.1667, 0.5, 0.5184], ["C", 0.3333, 0.8333, 0.5184], ["C", 0.1667, 1.0, 0.5184], ["C", 0.3333, 0.3333, 0.5184], ["C", 0.5, 0.6667, 0.5184], ["C", 0.5, 0.1667, 0.5184], ["C", 0.6667, 0.5, 0.5184], ["C", 0.8333, 0.8333, 0.5184], ["C", 0.6667, 1.0, 0.5184], ["C", 0.8333, 0.3333, 0.5184], ["C", 0.0, 0.6667, 0.5184], ["C", 0.0, 0.1667, 0.5184], ["Si", 0.1667, 0.5, 0.4779], ["Si", 0.3333, 0.8333, 0.4779], ["Si", 0.1667, 1.0, 0.4779], ["Si", 0.3333, 0.3333, 0.4779], ["Si", 0.5, 0.6667, 0.4779], ["Si", 0.5, 0.1667, 0.4779], ["Si", 0.6667, 0.5, 0.4779], ["Si", 0.8333, 0.8333, 0.4779], ["Si", 0.6667, 1.0, 0.4779], ["Si", 0.8333, 0.3333, 0.4779], ["Si", 0.0, 0.6667, 0.4779], ["Si", 0.0, 0.1667, 0.4779], ["C", 0.1667, 0.6667, 0.4645], ["C", 0.3333, 0.0, 0.4645], ["C", 0.1667, 0.1667, 0.4645], ["C", 0.3333, 0.5, 0.4645], ["C", 0.5, 0.8333, 0.4645], ["C", 0.5, 0.3333, 0.4645], ["C", 0.6667, 0.6667, 0.4645], ["C", 0.8333, 0.0, 0.4645], ["C", 0.6667, 0.1667, 0.4645], ["C", 0.8333, 0.5, 0.4645], ["C", 0.0, 0.8333, 0.4645], ["C", 0.0, 0.3333, 0.4645], ["Si", 0.1667, 0.6667, 0.4241], ["Si", 0.3333, 0.0, 0.4241], ["Si", 0.1667, 0.1667, 0.4241], ["Si", 0.3333, 0.5, 0.4241], ["Si", 0.5, 0.8333, 0.4241], ["Si", 0.5, 0.3333, 0.4241], ["Si", 0.6667, 0.6667, 0.4241], ["Si", 0.8333, 0.0, 0.4241], ["Si", 0.6667, 0.1667, 0.4241], ["Si", 0.8333, 0.5, 0.4241], ["Si", 0.0, 0.8333, 0.4241], ["Si", 0.0, 0.3333, 0.4241], ["C", 1.0, 0.5, 0.4108], ["C", 0.1667, 0.8333, 0.4108], ["C", 0.0, 0.0, 0.4108], ["C", 0.1667, 0.3333, 0.4108], ["C", 0.3333, 0.6667, 0.4108], ["C", 0.3333, 0.1667, 0.4108], ["C", 0.5, 0.5, 0.4108], ["C", 0.6667, 0.8333, 0.4108], ["C", 0.5, 1.0, 0.4108], ["C", 0.6667, 0.3333, 0.4108], ["C", 0.8333, 0.6667, 0.4108], ["C", 0.8333, 0.1667, 0.4108], ["Si", 1.0, 0.5, 0.3703], ["Si", 0.1667, 0.8333, 0.3703], ["Si", 0.0, 0.0, 0.3703], ["Si", 0.1667, 0.3333, 0.3703], ["Si", 0.3333, 0.6667, 0.3703], ["Si", 0.3333, 0.1667, 0.3703], ["Si", 0.5, 0.5, 0.3703], ["Si", 0.6667, 0.8333, 0.3703], ["Si", 0.5, 1.0, 0.3703], ["Si", 0.6667, 0.3333, 0.3703], ["Si", 0.8333, 0.6667, 0.3703], ["Si", 0.8333, 0.1667, 0.3703], ["C", 0.1667, 0.6667, 0.3569], ["C", 0.3333, 0.0, 0.3569], ["C", 0.1667, 0.1667, 0.3569], ["C", 0.3333, 0.5, 0.3569], ["C", 0.5, 0.8333, 0.3569], ["C", 0.5, 0.3333, 0.3569], ["C", 0.6667, 0.6667, 0.3569], ["C", 0.8333, 0.0, 0.3569], ["C", 0.6667, 0.1667, 0.3569], ["C", 0.8333, 0.5, 0.3569], ["C", 0.0, 0.8333, 0.3569], ["C", 0.0, 0.3333, 0.3569], ["H", 0.1667, 0.6667, 0.334], ["H", 0.3333, 0.0, 0.334], ["H", 0.1667, 0.1667, 0.334], ["H", 0.3333, 0.5, 0.334], ["H", 0.5, 0.8333, 0.334], ["H", 0.5, 0.3333, 0.334], ["H", 0.6667, 0.6667, 0.334], ["H", 0.8333, 0.0, 0.334], ["H", 0.6667, 0.1667, 0.334], ["H", 0.8333, 0.5, 0.334], ["H", 0.0, 0.8333, 0.334], ["H", 0.0, 0.3333, 0.334], ["Si", 0.0013, 0.5032, 0.0002], ["Si", 0.1655, 0.8372, 0.9994], ["Si", 0.9978, 0.0026, 0.9977], ["Si", 0.1643, 0.3383, 0.9978], ["Si", 0.3375, 0.6726, 0.0018], ["Si", 0.3298, 0.1734, 0.9992], ["Si", 0.4944, 0.5025, 0.9996], ["Si", 0.6722, 0.8399, 0.0012], ["Si", 0.5015, 0.0098, 0.0013], ["Si", 0.6663, 0.3371, 0.0015], ["Si", 0.8318, 0.6683, 0.9988], ["Si", 0.8342, 0.1761, 0.9998], ["C", 0.1682, 0.672, 0.0129], ["C", 0.3305, 0.0052, 0.013], ["C", 0.1634, 0.1703, 0.012], ["C", 0.3308, 0.5025, 0.0133], ["C", 0.5035, 0.8403, 0.0141], ["C", 0.4976, 0.3371, 0.0132], ["C", 0.6646, 0.6683, 0.013], ["C", 0.8364, 0.0074, 0.0131], ["C", 0.6677, 0.1722, 0.0144], ["C", 0.8348, 0.5038, 0.0137], ["C", 0.9991, 0.8363, 0.0122], ["C", 0.0012, 0.3383, 0.0135], ["Si", 0.1667, 0.6677, 0.0538], ["Si", 0.3324, 0.001, 0.0537], ["Si", 0.1656, 0.1671, 0.053], ["Si", 0.3328, 0.4999, 0.0537], ["Si", 0.5008, 0.8345, 0.0542], ["Si", 0.4993, 0.3338, 0.0537], ["Si", 0.6663, 0.6666, 0.0536], ["Si", 0.8345, 0.0016, 0.0536], ["Si", 0.6672, 0.1677, 0.0542], ["Si", 0.8338, 0.5007, 0.0538], ["Si", 0.9999, 0.8341, 0.0532], ["Si", 0.0004, 0.334, 0.0536], ["C", 0.1667, 0.5, 0.0671], ["C", 0.3333, 0.8333, 0.0671], ["C", 0.1667, 1.0, 0.0671], ["C", 0.3333, 0.3333, 0.0671], ["C", 0.5, 0.6667, 0.0671], ["C", 0.5, 0.1667, 0.0671], ["C", 0.6667, 0.5, 0.0671], ["C", 0.8333, 0.8333, 0.0671], ["C", 0.6667, 1.0, 0.0671], ["C", 0.8333, 0.3333, 0.0671], ["C", 0.0, 0.6667, 0.0671], ["C", 0.0, 0.1667, 0.0671], ["Si", 0.1667, 0.5, 0.1076], ["Si", 0.3333, 0.8333, 0.1076], ["Si", 0.1667, 1.0, 0.1076], ["Si", 0.3333, 0.3333, 0.1076], ["Si", 0.5, 0.6667, 0.1076], ["Si", 0.5, 0.1667, 0.1076], ["Si", 0.6667, 0.5, 0.1076], ["Si", 0.8333, 0.8333, 0.1076], ["Si", 0.6667, 1.0, 0.1076], ["Si", 0.8333, 0.3333, 0.1076], ["Si", 0.0, 0.6667, 0.1076], ["Si", 0.0, 0.1667, 0.1076], ["C", 0.1667, 0.6667, 0.1211], ["C", 0.3333, 0.0, 0.1211], ["C", 0.1667, 0.1667, 0.1211], ["C", 0.3333, 0.5, 0.1211], ["C", 0.5, 0.8333, 0.1211], ["C", 0.5, 0.3333, 0.1211], ["C", 0.6667, 0.6667, 0.1211], ["C", 0.8333, 0.0, 0.1211], ["C", 0.6667, 0.1667, 0.1211], ["C", 0.8333, 0.5, 0.1211], ["C", 0.0, 0.8333, 0.1211], ["C", 0.0, 0.3333, 0.1211], ["Si", 0.1667, 0.6667, 0.1614], ["Si", 0.3333, 0.0, 0.1614], ["Si", 0.1667, 0.1667, 0.1614], ["Si", 0.3333, 0.5, 0.1614], ["Si", 0.5, 0.8333, 0.1614], ["Si", 0.5, 0.3333, 0.1614], ["Si", 0.6667, 0.6667, 0.1614], ["Si", 0.8333, 0.0, 0.1614], ["Si", 0.6667, 0.1667, 0.1614], ["Si", 0.8333, 0.5, 0.1614], ["Si", 0.0, 0.8333, 0.1614], ["Si", 0.0, 0.3333, 0.1614], ["C", 1.0, 0.5, 0.1747], ["C", 0.1667, 0.8333, 0.1747], ["C", 0.0, 0.0, 0.1747], ["C", 0.1667, 0.3333, 0.1747], ["C", 0.3333, 0.6667, 0.1747], ["C", 0.3333, 0.1667, 0.1747], ["C", 0.5, 0.5, 0.1747], ["C", 0.6667, 0.8333, 0.1747], ["C", 0.5, 1.0, 0.1747], ["C", 0.6667, 0.3333, 0.1747], ["C", 0.8333, 0.6667, 0.1747], ["C", 0.8333, 0.1667, 0.1747], ["Si", 1.0, 0.5, 0.2152], ["Si", 0.1667, 0.8333, 0.2152], ["Si", 0.0, 0.0, 0.2152], ["Si", 0.1667, 0.3333, 0.2152], ["Si", 0.3333, 0.6667, 0.2152], ["Si", 0.3333, 0.1667, 0.2152], ["Si", 0.5, 0.5, 0.2152], ["Si", 0.6667, 0.8333, 0.2152], ["Si", 0.5, 1.0, 0.2152], ["Si", 0.6667, 0.3333, 0.2152], ["Si", 0.8333, 0.6667, 0.2152], ["Si", 0.8333, 0.1667, 0.2152], ["C", 0.1667, 0.6667, 0.2287], ["C", 0.3333, 0.0, 0.2287], ["C", 0.1667, 0.1667, 0.2287], ["C", 0.3333, 0.5, 0.2287], ["C", 0.5, 0.8333, 0.2287], ["C", 0.5, 0.3333, 0.2287], ["C", 0.6667, 0.6667, 0.2287], ["C", 0.8333, 0.0, 0.2287], ["C", 0.6667, 0.1667, 0.2287], ["C", 0.8333, 0.5, 0.2287], ["C", 0.0, 0.8333, 0.2287], ["C", 0.0, 0.3333, 0.2287], ["H", 0.1667, 0.6667, 0.2515], ["H", 0.3333, 0.0, 0.2515], ["H", 0.1667, 0.1667, 0.2515], ["H", 0.3333, 0.5, 0.2515], ["H", 0.5, 0.8333, 0.2515], ["H", 0.5, 0.3333, 0.2515], ["H", 0.6667, 0.6667, 0.2515], ["H", 0.8333, 0.0, 0.2515], ["H", 0.6667, 0.1667, 0.2515], ["H", 0.8333, 0.5, 0.2515], ["H", 0.0, 0.8333, 0.2515], ["H", 0.0, 0.3333, 0.2515], ["O", 0.6606, 0.4403, 0.9151], ["N", 0.0088, 0.5108, 0.6279], ["Y", 0.9739, 0.0197, 0.8699], ["O", 0.5312, 0.8866, 0.8575], ["N", 0.6646, 0.5888, 0.7915], ["Y", 0.6899, 0.6505, 0.6953], ["Ga", 0.5508, 0.8423, 0.8207], ["O", 0.4841, 0.4925, 0.9639], ["N", 0.5614, 0.9974, 0.7235], ["O", 0.585, 0.508, 0.7366], ["Y", 0.8403, 0.0477, 0.9333], ["N", 0.4452, 0.4794, 0.6833], ["O", 0.5694, 0.9027, 0.9163], ["O", 0.1658, 0.1237, 0.8342], ["Ga", 0.8262, 0.5085, 0.6402], ["Y", 0.2127, 0.7457, 0.794], ["Ga", 0.0088, 0.7054, 0.8741], ["Ga", 0.4327, 0.3542, 0.714], ["O", 0.8353, 0.1936, 0.9652], ["O", 0.3123, 0.1338, 0.6201], ["N", 0.1789, 0.3332, 0.623], ["O", 0.6756, 0.8532, 0.9658], ["N", 0.1192, 0.6583, 0.8463], ["O", 0.5496, 0.1657, 0.8731], ["O", 0.1944, 0.1341, 0.6792], ["N", 0.8297, 0.6171, 0.851], ["Ga", 0.1564, 0.2741, 0.7658], ["N", 0.903, 0.0471, 0.7104], ["Y", 0.2526, 0.3306, 0.9224], ["N", 0.4562, 0.1914, 0.7154], ["Y", 0.327, 0.3705, 0.8398], ["N", 0.1745, 0.8058, 0.6789], ["Y", 0.126, 0.9544, 0.6481], ["O", 0.7082, 0.1611, 0.6725], ["Ga", 0.6963, 0.9397, 0.7165], ["O", 0.9857, 0.9997, 0.6205], ["Y", 0.8439, 0.0105, 0.7913], ["O", 0.6655, 0.3438, 0.9665], ["O", 0.6311, 0.0275, 0.8021], ["Y", 0.5141, 0.0619, 0.7639], ["O", 0.3234, 0.3877, 0.7897], ["Ga", 0.9291, 0.5463, 0.8289], ["O", 0.336, 0.6133, 0.732], ["Y", 0.1826, 0.6457, 0.9348], ["Ga", 0.557, 0.0694, 0.9068], ["Ga", 0.7079, 0.6567, 0.8282], ["N", 0.9934, 0.2757, 0.7839], ["Y", 0.5142, 0.3505, 0.7872], ["N", 0.9388, 0.7627, 0.7288], ["O", 0.84, 0.666, 0.6208], ["Y", 0.9659, 0.8106, 0.9311], ["O", 0.354, 0.2835, 0.8828], ["O", 0.7254, 0.8399, 0.8264], ["Y", 0.5569, 0.7394, 0.8862], ["Y", 0.8062, 0.5827, 0.7584], ["O", 0.5409, 0.5698, 0.8552], ["O", 0.359, 0.0027, 0.9112], ["O", 0.3545, 0.6844, 0.9664], ["Ga", 0.0801, 0.1949, 0.6998], ["O", 0.6661, 0.8366, 0.6208], ["O", 0.7576, 0.1867, 0.9076], ["O", 0.5131, 0.005, 0.621], ["Y", 0.3117, 0.0646, 0.8627], ["Ga", 0.8684, 0.354, 0.7841], ["Y", 0.3462, 0.7962, 0.7095], ["Ga", 0.195, 0.0522, 0.7986], ["Y", 0.3499, 0.3147, 0.6466], ["O", 0.9072, 0.8346, 0.671], ["N", 0.6257, 0.8136, 0.6835], ["N", 0.8418, 0.346, 0.8259], ["O", 0.405, 0.7203, 0.7978], ["O", 0.2881, 0.6335, 0.6736], ["N", 0.9972, 0.6232, 0.9103], ["Y", 0.8318, 0.3873, 0.9335], ["Ga", 0.1828, 0.6886, 0.6456], ["O", 0.1703, 0.8421, 0.9624], ["N", 0.4984, 0.0129, 0.9647], ["O", 0.887, 0.114, 0.8393], ["N", 0.8221, 0.6594, 0.9626], ["O", 0.1686, 0.3457, 0.9632], ["Y", 0.8184, 0.9693, 0.6557], ["Ga", 0.9117, 0.9195, 0.7385], ["O", 0.0885, 0.3532, 0.6807], ["O", 0.1459, 0.3991, 0.8496], ["O", 0.8418, 0.1748, 0.6228], ["N", 0.7176, 0.856, 0.7536], ["Ga", 0.9979, 0.3019, 0.8251], ["N", 0.06, 0.044, 0.7703], ["Y", 0.6072, 0.4045, 0.8712], ["O", 0.4982, 0.5092, 0.6206], ["Ga", 0.2789, 0.4876, 0.6997], ["O", 0.9763, 0.5728, 0.7869], ["O", 0.8054, 0.8611, 0.9014], ["O", 0.3239, 0.6812, 0.6193], ["Ga", 0.586, 0.1486, 0.6999], ["O", 0.9845, 0.9912, 0.9624], ["Ga", 0.189, 0.5673, 0.87], ["Y", 0.5074, 0.641, 0.764], ["Y", 0.4824, 0.6745, 0.6479], ["O", 0.3523, 0.1371, 0.7717], ["O", 0.824, 0.5492, 0.6791], ["Ga", 0.3415, 0.0206, 0.9496], ["O", 0.0423, 0.1617, 0.9066], ["N", 0.2317, 0.3005, 0.728], ["O", 0.3225, 0.1702, 0.9634], ["O", 0.1712, 0.8221, 0.6188], ["Ga", 0.9851, 0.7305, 0.6915], ["Ga", 0.662, 0.1721, 0.6357], ["Ga", 0.6497, 0.5045, 0.9504], ["O", 0.2614, 0.9404, 0.8165], ["Ga", 0.5136, 0.8552, 0.9538], ["O", 0.2849, 0.8728, 0.7517], ["Ga", 0.0448, 0.361, 0.6414], ["Y", 0.2255, 0.0371, 0.7305], ["N", 0.2996, 0.5729, 0.9013], ["Y", 0.6916, 0.132, 0.8457], ["O", 0.0116, 0.5057, 0.965], ["O", 0.0898, 0.9058, 0.8813], ["O", 0.4806, 0.287, 0.8307], ["O", 0.6998, 0.3208, 0.767], ["N", 0.6687, 0.3408, 0.624]]}, "structure_after_r2scan": {"lattice_angstrom": [[9.228, 5.328, 0.0], [-9.228, 5.328, 0.0], [0.0, 0.0, 46.802]], "sites_fractional": [["Si", 0.0022, 0.499, 0.5873], ["Si", 0.1677, 0.8281, 0.5839], ["Si", 0.9978, 0.9983, 0.5859], ["Si", 0.1716, 0.3323, 0.5867], ["Si", 0.3318, 0.6669, 0.5841], ["Si", 0.328, 0.1544, 0.5849], ["Si", 0.5012, 0.4994, 0.5853], ["Si", 0.6666, 0.8315, 0.5856], ["Si", 0.5012, 0.9968, 0.5858], ["Si", 0.6653, 0.3324, 0.5869], ["Si", 0.8354, 0.6658, 0.5861], ["Si", 0.8371, 0.166, 0.586], ["C", 0.1638, 0.6613, 0.5713], ["C", 0.3348, 0.9944, 0.5713], ["C", 0.1658, 0.1637, 0.5721], ["C", 0.335, 0.5004, 0.572], ["C", 0.5008, 0.8317, 0.5718], ["C", 0.4971, 0.3286, 0.573], ["C", 0.6688, 0.6658, 0.5724], ["C", 0.8325, 0.999, 0.5724], ["C", 0.6688, 0.1663, 0.573], ["C", 0.8345, 0.4979, 0.5731], ["C", 0.0011, 0.833, 0.5723], ["C", 0.0025, 0.3329, 0.5735], ["Si", 0.1653, 0.6649, 0.5314], ["Si", 0.3338, 0.9991, 0.5315], ["Si", 0.1663, 0.1662, 0.532], ["Si", 0.3336, 0.4999, 0.5319], ["Si", 0.5003, 0.8331, 0.5317], ["Si", 0.4993, 0.3324, 0.5322], ["Si", 0.667, 0.6666, 0.532], ["Si", 0.833, 1.0, 0.5319], ["Si", 0.6672, 0.1667, 0.5322], ["Si", 0.8338, 0.4994, 0.5323], ["Si", 0.0, 0.8334, 0.532], ["Si", 0.0004, 0.3336, 0.5324], ["C", 0.1667, 0.5, 0.5184], ["C", 0.3333, 0.8333, 0.5184], ["C", 0.1667, 1.0, 0.5184], ["C", 0.3333, 0.3333, 0.5184], ["C", 0.5, 0.6667, 0.5184], ["C", 0.5, 0.1667, 0.5184], ["C", 0.6667, 0.5, 0.5184], ["C", 0.8333, 0.8333, 0.5184], ["C", 0.6667, 1.0, 0.5184], ["C", 0.8333, 0.3333, 0.5184], ["C", 0.0, 0.6667, 0.5184], ["C", 0.0, 0.1667, 0.5184], ["Si", 0.1667, 0.5, 0.4779], ["Si", 0.3333, 0.8333, 0.4779], ["Si", 0.1667, 1.0, 0.4779], ["Si", 0.3333, 0.3333, 0.4779], ["Si", 0.5, 0.6667, 0.4779], ["Si", 0.5, 0.1667, 0.4779], ["Si", 0.6667, 0.5, 0.4779], ["Si", 0.8333, 0.8333, 0.4779], ["Si", 0.6667, 1.0, 0.4779], ["Si", 0.8333, 0.3333, 0.4779], ["Si", 0.0, 0.6667, 0.4779], ["Si", 0.0, 0.1667, 0.4779], ["C", 0.1667, 0.6667, 0.4645], ["C", 0.3333, 0.0, 0.4645], ["C", 0.1667, 0.1667, 0.4645], ["C", 0.3333, 0.5, 0.4645], ["C", 0.5, 0.8333, 0.4645], ["C", 0.5, 0.3333, 0.4645], ["C", 0.6667, 0.6667, 0.4645], ["C", 0.8333, 0.0, 0.4645], ["C", 0.6667, 0.1667, 0.4645], ["C", 0.8333, 0.5, 0.4645], ["C", 0.0, 0.8333, 0.4645], ["C", 0.0, 0.3333, 0.4645], ["Si", 0.1667, 0.6667, 0.4241], ["Si", 0.3333, 0.0, 0.4241], ["Si", 0.1667, 0.1667, 0.4241], ["Si", 0.3333, 0.5, 0.4241], ["Si", 0.5, 0.8333, 0.4241], ["Si", 0.5, 0.3333, 0.4241], ["Si", 0.6667, 0.6667, 0.4241], ["Si", 0.8333, 0.0, 0.4241], ["Si", 0.6667, 0.1667, 0.4241], ["Si", 0.8333, 0.5, 0.4241], ["Si", 0.0, 0.8333, 0.4241], ["Si", 0.0, 0.3333, 0.4241], ["C", 1.0, 0.5, 0.4108], ["C", 0.1667, 0.8333, 0.4108], ["C", 0.0, 0.0, 0.4108], ["C", 0.1667, 0.3333, 0.4108], ["C", 0.3333, 0.6667, 0.4108], ["C", 0.3333, 0.1667, 0.4108], ["C", 0.5, 0.5, 0.4108], ["C", 0.6667, 0.8333, 0.4108], ["C", 0.5, 1.0, 0.4108], ["C", 0.6667, 0.3333, 0.4108], ["C", 0.8333, 0.6667, 0.4108], ["C", 0.8333, 0.1667, 0.4108], ["Si", 1.0, 0.5, 0.3703], ["Si", 0.1667, 0.8333, 0.3703], ["Si", 0.0, 0.0, 0.3703], ["Si", 0.1667, 0.3333, 0.3703], ["Si", 0.3333, 0.6667, 0.3703], ["Si", 0.3333, 0.1667, 0.3703], ["Si", 0.5, 0.5, 0.3703], ["Si", 0.6667, 0.8333, 0.3703], ["Si", 0.5, 1.0, 0.3703], ["Si", 0.6667, 0.3333, 0.3703], ["Si", 0.8333, 0.6667, 0.3703], ["Si", 0.8333, 0.1667, 0.3703], ["C", 0.1667, 0.6667, 0.3569], ["C", 0.3333, 0.0, 0.3569], ["C", 0.1667, 0.1667, 0.3569], ["C", 0.3333, 0.5, 0.3569], ["C", 0.5, 0.8333, 0.3569], ["C", 0.5, 0.3333, 0.3569], ["C", 0.6667, 0.6667, 0.3569], ["C", 0.8333, 0.0, 0.3569], ["C", 0.6667, 0.1667, 0.3569], ["C", 0.8333, 0.5, 0.3569], ["C", 0.0, 0.8333, 0.3569], ["C", 0.0, 0.3333, 0.3569], ["H", 0.1667, 0.6667, 0.334], ["H", 0.3333, 0.0, 0.334], ["H", 0.1667, 0.1667, 0.334], ["H", 0.3333, 0.5, 0.334], ["H", 0.5, 0.8333, 0.334], ["H", 0.5, 0.3333, 0.334], ["H", 0.6667, 0.6667, 0.334], ["H", 0.8333, 0.0, 0.334], ["H", 0.6667, 0.1667, 0.334], ["H", 0.8333, 0.5, 0.334], ["H", 0.0, 0.8333, 0.334], ["H", 0.0, 0.3333, 0.334], ["Si", 0.9961, 0.4979, 0.0009], ["Si", 0.1646, 0.8338, 0.0002], ["Si", 0.9979, 0.998, 0.9977], ["Si", 0.1644, 0.3382, 0.9972], ["Si", 0.335, 0.6701, 0.0023], ["Si", 0.3301, 0.1713, 0.9992], ["Si", 0.4955, 0.5004, 0.9994], ["Si", 0.6699, 0.8362, 0.001], ["Si", 0.5025, 0.0074, 0.001], ["Si", 0.6654, 0.3342, 0.0018], ["Si", 0.8311, 0.6654, 0.9987], ["Si", 0.8344, 0.1713, 0.9996], ["C", 0.1656, 0.6679, 0.0132], ["C", 0.3314, 0.0034, 0.0129], ["C", 0.1634, 0.1694, 0.0113], ["C", 0.331, 0.5006, 0.013], ["C", 0.5022, 0.8377, 0.014], ["C", 0.4969, 0.3346, 0.0133], ["C", 0.6645, 0.6666, 0.0129], ["C", 0.8353, 0.0031, 0.0128], ["C", 0.6683, 0.1698, 0.0142], ["C", 0.8323, 0.5012, 0.0141], ["C", 0.9985, 0.8332, 0.0126], ["C", 0.0007, 0.3345, 0.0135], ["Si", 0.166, 0.6667, 0.0539], ["Si", 0.3327, 0.0009, 0.0537], ["Si", 0.1656, 0.1672, 0.0528], ["Si", 0.3327, 0.4993, 0.0536], ["Si", 0.5008, 0.8343, 0.0542], ["Si", 0.499, 0.3334, 0.0537], ["Si", 0.6662, 0.6662, 0.0535], ["Si", 0.8343, 0.0008, 0.0534], ["Si", 0.6674, 0.1672, 0.0541], ["Si", 0.8332, 0.5003, 0.054], ["Si", 0.9994, 0.8332, 0.0533], ["Si", 0.0003, 0.333, 0.0536], ["C", 0.1667, 0.5, 0.0671], ["C", 0.3333, 0.8333, 0.0671], ["C", 0.1667, 1.0, 0.0671], ["C", 0.3333, 0.3333, 0.0671], ["C", 0.5, 0.6667, 0.0671], ["C", 0.5, 0.1667, 0.0671], ["C", 0.6667, 0.5, 0.0671], ["C", 0.8333, 0.8333, 0.0671], ["C", 0.6667, 1.0, 0.0671], ["C", 0.8333, 0.3333, 0.0671], ["C", 0.0, 0.6667, 0.0671], ["C", 0.0, 0.1667, 0.0671], ["Si", 0.1667, 0.5, 0.1076], ["Si", 0.3333, 0.8333, 0.1076], ["Si", 0.1667, 1.0, 0.1076], ["Si", 0.3333, 0.3333, 0.1076], ["Si", 0.5, 0.6667, 0.1076], ["Si", 0.5, 0.1667, 0.1076], ["Si", 0.6667, 0.5, 0.1076], ["Si", 0.8333, 0.8333, 0.1076], ["Si", 0.6667, 1.0, 0.1076], ["Si", 0.8333, 0.3333, 0.1076], ["Si", 0.0, 0.6667, 0.1076], ["Si", 0.0, 0.1667, 0.1076], ["C", 0.1667, 0.6667, 0.1211], ["C", 0.3333, 0.0, 0.1211], ["C", 0.1667, 0.1667, 0.1211], ["C", 0.3333, 0.5, 0.1211], ["C", 0.5, 0.8333, 0.1211], ["C", 0.5, 0.3333, 0.1211], ["C", 0.6667, 0.6667, 0.1211], ["C", 0.8333, 0.0, 0.1211], ["C", 0.6667, 0.1667, 0.1211], ["C", 0.8333, 0.5, 0.1211], ["C", 0.0, 0.8333, 0.1211], ["C", 0.0, 0.3333, 0.1211], ["Si", 0.1667, 0.6667, 0.1614], ["Si", 0.3333, 0.0, 0.1614], ["Si", 0.1667, 0.1667, 0.1614], ["Si", 0.3333, 0.5, 0.1614], ["Si", 0.5, 0.8333, 0.1614], ["Si", 0.5, 0.3333, 0.1614], ["Si", 0.6667, 0.6667, 0.1614], ["Si", 0.8333, 0.0, 0.1614], ["Si", 0.6667, 0.1667, 0.1614], ["Si", 0.8333, 0.5, 0.1614], ["Si", 0.0, 0.8333, 0.1614], ["Si", 0.0, 0.3333, 0.1614], ["C", 1.0, 0.5, 0.1747], ["C", 0.1667, 0.8333, 0.1747], ["C", 0.0, 0.0, 0.1747], ["C", 0.1667, 0.3333, 0.1747], ["C", 0.3333, 0.6667, 0.1747], ["C", 0.3333, 0.1667, 0.1747], ["C", 0.5, 0.5, 0.1747], ["C", 0.6667, 0.8333, 0.1747], ["C", 0.5, 1.0, 0.1747], ["C", 0.6667, 0.3333, 0.1747], ["C", 0.8333, 0.6667, 0.1747], ["C", 0.8333, 0.1667, 0.1747], ["Si", 1.0, 0.5, 0.2152], ["Si", 0.1667, 0.8333, 0.2152], ["Si", 0.0, 0.0, 0.2152], ["Si", 0.1667, 0.3333, 0.2152], ["Si", 0.3333, 0.6667, 0.2152], ["Si", 0.3333, 0.1667, 0.2152], ["Si", 0.5, 0.5, 0.2152], ["Si", 0.6667, 0.8333, 0.2152], ["Si", 0.5, 1.0, 0.2152], ["Si", 0.6667, 0.3333, 0.2152], ["Si", 0.8333, 0.6667, 0.2152], ["Si", 0.8333, 0.1667, 0.2152], ["C", 0.1667, 0.6667, 0.2287], ["C", 0.3333, 0.0, 0.2287], ["C", 0.1667, 0.1667, 0.2287], ["C", 0.3333, 0.5, 0.2287], ["C", 0.5, 0.8333, 0.2287], ["C", 0.5, 0.3333, 0.2287], ["C", 0.6667, 0.6667, 0.2287], ["C", 0.8333, 0.0, 0.2287], ["C", 0.6667, 0.1667, 0.2287], ["C", 0.8333, 0.5, 0.2287], ["C", 0.0, 0.8333, 0.2287], ["C", 0.0, 0.3333, 0.2287], ["H", 0.1667, 0.6667, 0.2515], ["H", 0.3333, 0.0, 0.2515], ["H", 0.1667, 0.1667, 0.2515], ["H", 0.3333, 0.5, 0.2515], ["H", 0.5, 0.8333, 0.2515], ["H", 0.5, 0.3333, 0.2515], ["H", 0.6667, 0.6667, 0.2515], ["H", 0.8333, 0.0, 0.2515], ["H", 0.6667, 0.1667, 0.2515], ["H", 0.8333, 0.5, 0.2515], ["H", 0.0, 0.8333, 0.2515], ["H", 0.0, 0.3333, 0.2515], ["O", 0.6583, 0.4259, 0.9148], ["N", 0.0078, 0.5025, 0.6277], ["Y", 0.9643, 0.9865, 0.8707], ["O", 0.5161, 0.8429, 0.8562], ["N", 0.6581, 0.5511, 0.7916], ["Y", 0.6814, 0.6251, 0.6954], ["Ga", 0.5384, 0.7976, 0.8199], ["O", 0.4878, 0.4886, 0.9638], ["N", 0.5535, 0.9681, 0.7231], ["O", 0.5767, 0.4748, 0.7366], ["Y", 0.841, 0.0235, 0.934], ["N", 0.4386, 0.4551, 0.684], ["O", 0.5214, 0.8585, 0.9146], ["O", 0.1569, 0.0879, 0.8358], ["Ga", 0.8263, 0.5012, 0.6394], ["Y", 0.2024, 0.7087, 0.795], ["Ga", 0.0051, 0.6656, 0.8746], ["Ga", 0.42, 0.3225, 0.714], ["O", 0.8364, 0.1811, 0.9647], ["O", 0.3083, 0.1237, 0.6196], ["N", 0.1814, 0.3343, 0.623], ["O", 0.669, 0.8458, 0.9654], ["N", 0.1107, 0.6156, 0.8464], ["O", 0.541, 0.1292, 0.8725], ["O", 0.1878, 0.1238, 0.6774], ["N", 0.8234, 0.5804, 0.8516], ["Ga", 0.145, 0.2347, 0.7671], ["N", 0.8983, 0.026, 0.7129], ["Y", 0.2571, 0.2853, 0.9232], ["N", 0.4444, 0.1594, 0.7159], ["Y", 0.3172, 0.3376, 0.841], ["N", 0.1717, 0.7897, 0.6788], ["Y", 0.1225, 0.9425, 0.6478], ["O", 0.7021, 0.1409, 0.6728], ["Ga", 0.6893, 0.9109, 0.7166], ["O", 0.9837, 0.9923, 0.6208], ["Y", 0.8309, 0.9717, 0.7909], ["O", 0.662, 0.3372, 0.9668], ["O", 0.6161, 0.9845, 0.8014], ["Y", 0.5058, 0.0286, 0.7637], ["O", 0.3121, 0.3487, 0.7912], ["Ga", 0.9186, 0.5051, 0.8295], ["O", 0.328, 0.5829, 0.7309], ["Y", 0.178, 0.5593, 0.9366], ["Ga", 0.5441, 0.0419, 0.9072], ["Ga", 0.7004, 0.619, 0.8284], ["N", 0.9805, 0.2367, 0.7845], ["Y", 0.5037, 0.3142, 0.7879], ["N", 0.9346, 0.7338, 0.7292], ["O", 0.8412, 0.661, 0.6208], ["Y", 0.99, 0.7852, 0.9322], ["O", 0.3508, 0.2499, 0.8832], ["O", 0.7145, 0.8002, 0.8247], ["Y", 0.5453, 0.7047, 0.8866], ["Y", 0.7964, 0.5469, 0.7576], ["O", 0.5336, 0.5352, 0.855], ["O", 0.3512, 0.9993, 0.9121], ["O", 0.3477, 0.6818, 0.9668], ["Ga", 0.0749, 0.1732, 0.701], ["O", 0.6634, 0.8305, 0.6207], ["O", 0.7449, 0.1531, 0.9089], ["O", 0.5131, 0.0019, 0.6208], ["Y", 0.3013, 0.03, 0.8632], ["Ga", 0.8582, 0.3182, 0.7842], ["Y", 0.3367, 0.7702, 0.7096], ["Ga", 0.1825, 0.014, 0.8001], ["Y", 0.3459, 0.303, 0.6455], ["O", 0.907, 0.8217, 0.6717], ["N", 0.6224, 0.7907, 0.683], ["N", 0.8266, 0.3043, 0.8258], ["O", 0.3915, 0.6771, 0.7972], ["O", 0.2842, 0.6163, 0.6726], ["N", 0.0091, 0.5835, 0.9105], ["Y", 0.8202, 0.3571, 0.9344], ["Ga", 0.1801, 0.678, 0.6446], ["O", 0.1699, 0.8404, 0.9639], ["N", 0.5003, 0.0084, 0.9642], ["O", 0.8723, 0.0712, 0.8393], ["N", 0.8231, 0.655, 0.9622], ["O", 0.1712, 0.3563, 0.9618], ["Y", 0.8154, 0.9541, 0.6557], ["Ga", 0.9028, 0.8871, 0.7385], ["O", 0.0824, 0.3333, 0.6816], ["O", 0.1262, 0.3504, 0.851], ["O", 0.8427, 0.171, 0.6229], ["N", 0.7054, 0.8174, 0.7528], ["Ga", 0.9829, 0.2602, 0.8255], ["N", 0.0487, 0.0054, 0.7717], ["Y", 0.6003, 0.3697, 0.8711], ["O", 0.4989, 0.5008, 0.6204], ["Ga", 0.2744, 0.4692, 0.6974], ["O", 0.965, 0.5361, 0.7872], ["O", 0.7854, 0.8445, 0.9002], ["O", 0.325, 0.6788, 0.619], ["Ga", 0.5765, 0.1204, 0.7001], ["O", 0.9882, 0.9829, 0.9626], ["Ga", 0.1735, 0.5211, 0.8713], ["Y", 0.4957, 0.6027, 0.7632], ["Y", 0.48, 0.6626, 0.6467], ["O", 0.3414, 0.0986, 0.7736], ["O", 0.8201, 0.5335, 0.6785], ["Ga", 0.3392, 0.0106, 0.9505], ["O", 0.0437, 0.128, 0.9077], ["N", 0.2236, 0.2571, 0.73], ["O", 0.3223, 0.1658, 0.963], ["O", 0.1701, 0.8146, 0.6186], ["Ga", 0.9815, 0.7129, 0.6911], ["Ga", 0.663, 0.1656, 0.6361], ["Ga", 0.6529, 0.4982, 0.9499], ["O", 0.2454, 0.9, 0.8181], ["Ga", 0.5063, 0.846, 0.9532], ["O", 0.2782, 0.8389, 0.7525], ["Ga", 0.0395, 0.3485, 0.6416], ["Y", 0.217, 0.0076, 0.7321], ["N", 0.2946, 0.5174, 0.9], ["Y", 0.6757, 0.0869, 0.8449], ["O", 0.9944, 0.4901, 0.9662], ["O", 0.0757, 0.8652, 0.8828], ["O", 0.4688, 0.2504, 0.8313], ["O", 0.6907, 0.2846, 0.7665], ["N", 0.6677, 0.333, 0.6242]]}, "definitions": "The barrier for holes is the channel's valence edge less the insulator's, and that for electrons is the insulator's conduction edge less the channel's. By our own rule, the glass's valence edge passes over one filled level for every 20 anions, which in oxides usually puts it 0.2 to 0.7 eV under the highest, and with nitrogen can put it further. Its conduction edge passes over up to as many empty levels that are spread over fewer than ten atoms.", "run_times": ["r²SCAN and HSE06 on the channel's crystal (8 atoms): 8 s on 16 vCPUs (Intel Xeon).", "melt, quench and vibrations of the glass with PET-MAD, 6 runs (115 atoms): 844 to 1,939 s each on 4 vCPUs (AMD EPYC, Intel Xeon).", "r²SCAN relaxation of the glass in the DFT code, 6 runs (115 atoms): 233 to 443 s each on 16 vCPUs (Intel Xeon).", "levels of the glass in the DFT code, once with HSE06 and twice with dielectric-dependent PBE0, 6 runs (115 atoms): 599 to 1,135 s each on 16 vCPUs (Intel Xeon).", "melt and quench of the insulator on the channel with PET-MAD, 10 runs (289 atoms): 1,073 to 1,561 s each on 16 vCPUs (AMD EPYC).", "r²SCAN relaxation of the stack in the DFT code, 10 runs (385 atoms): 336 to 670 s each on 16 vCPUs (Intel Xeon)."]}